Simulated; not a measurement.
{"series": "Ru(EtCp)(dmpd)* + O* → Ru(CH3C(CH)CHC(CH2)CH3)(EtCp)* + OH* (dmpd is 2,4-dimethylpentadienyl, C7H11) (EtCp is ethylcyclopentadienyl, C7H9) on Ru(10-15)", "what_changes": "the layer that covers the face", "about": "These values are gathered from the members' own records, and the series may have further members that aren't given here. A pair of members is compared in the methods that have both. The methods disagree on it if two put it in opposite orders, each by more than any stated margin, and it's otherwise too close to tell if one is within that margin. Signs are counted likewise. A percentage is null where the mean size is within the margin. Agreement between methods doesn't show that they're right.", "quantities": [{"quantity": "the top above the reactants, in eV", "methods_and_checks": ["Plane-wave PAW DFT. rev-vdW-DF2 made the structures and vibrations, from starts that learned potentials proposed, and r²SCAN+rVV10, optB88-vdW and RPBE are single points on those structures. optB88-vdW is close kin to rev-vdW-DF2, so their agreement shows little. RPBE has no dispersion, so it binds large fragments too weakly, to the slab and to each other. A star marks what is adsorbed. Energies are electronic, with no zero-point energy unless they say so. PET-MAD ran with D3 dispersion. A covered cell keeps its whole layer, and no barrier to getting through that is counted. Against 15 barriers of small molecules on Ru, Rh, Ir and NiAl, derived from measurements (three are those of functionals that match molecular beams, one of them RPBE), the mean absolute error was 0.41 eV (46% of the mean size) in rev-vdW-DF2, 0.50 (55%) in r²SCAN+rVV10, 0.35 (39%) in optB88-vdW and 0.16 (18%) in RPBE. On average rev-vdW-DF2 put the 7 from the gas 0.56 eV (77%) too low, the 5 splittings on the surface 0.29 eV (31%) too low and the 3 recombinations 0.28 eV (22%) too high. In rev-vdW-DF2, 29 differences between them of over 0.2 eV (0.87 on average) were 58% off, and 86% had the right sign. So rev-vdW-DF2 missed our pass mark (0.2 eV and 25%, with differences under 50% off and 85% right in sign). RPBE met it. Trends between faces are barely tested. No measured case had a halogen, a precursor or a large ligand, or was on Mo or a silicide. That check is of clean faces. Among spectators only two values were checked, water's binding among O on Ru and CO's barrier to burning among O on Rh (with 0.44 of a layer, against the measured 0.5), and the mean absolute error was 0.18 eV (20% of the mean size) in rev-vdW-DF2, 0.33 (37%) in r²SCAN+rVV10, 0.18 (21%) in optB88-vdW and 0.27 (30%) in RPBE. These are too few for a pass."], "members": [{"member": "none", "r²SCAN+rVV10": 0.18, "optB88-vdW": 0.39, "RPBE": 0.82}, {"member": "O*, 10 in the cell, or 5.9 a nm²", "note": "Its own record lists doubts. ", "r²SCAN+rVV10": 1.8, "optB88-vdW": 2.25, "RPBE": 2.75}]}]}